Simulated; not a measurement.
{"material": "R-3m LiPb(10-11) on Pnma PtSi(100)", "family": "joints between two conductors", "design": {"substrate": "PtSi", "film": "LiPb", "fit": 1}, "method": "One abrupt interface between two stoichiometric slabs in vacuum, at 0 K, with the film strained to the substrate. Indices are on the axes of each space group's standard setting. Each crystal was relaxed beforehand in r²SCAN+rVV10 in VASP. The learned potential PET-MAD ranked its faces and endings, and with D3 chose the arrangement, and but for magnetic metals and some other magnets set the film's thinning and inner displacements and each slab's far face, which DFT holds as they are. r²SCAN+rVV10 in our DFT code (PAW, 480 eV, dipole correction) relaxed up to 6 Å on each side of the interface, and the same atoms of each slab alone, for up to three pairs of endings. The values are those of the pair with the highest work of separation less the cost of its two cuts, which is the potential's less what the bare slabs gain in DFT.", "check_against_measurements": {"summary": "The works were compared with published values for 30 pairs. The 6 pairs of solid elements, whose values rest on estimated surface energies, were 0.27 J/m² off (root mean square), but the 24 of a metal on a carbide, nitride or boride, mostly measured as liquid drops and then raised by 28% (the median by which the solid metals' calculated surface energies exceed their liquids' measured surface tensions), were 1.3 J/m² too high on average, and their differences hardly beat predicting none (1.15 against 1.26 J/m²). The work functions of 41 faces, nearly all of elements, were 0.31 eV off, and 0.11 eV too low on average. Works between other compounds, and the distance, are unchecked. About a fifth of the library was added after this comparison: most of its magnets, ordered alloys and semimetals, every crystal of over 24 atoms, and those with Pr, Nd or a noble gas.", "properties": {"work of separation": {"bar": "missed, with an error in a change of 1.18 J/m², against a bar of 0.45 and 1.44 for predicting no change", "least_change_taken_as_resolved": "1.45 J/m²"}, "contact potential": {"bar": "missed, with an error in a change of 0.41 eV, against a bar of 0.30 and 0.82 for predicting no change", "least_change_taken_as_resolved": "0.45 eV"}}}, "warnings": ["Nothing tests how far the two crystals would react in time, or whether this interface could be grown. Other faces, endings or oxygen contents can give very different values."], "substrate": {"formula": "PtSi", "space_group": "Pnma", "lattice_lengths_A": [5.611, 3.606, 5.932], "face": "(100)", "cells_in_the_ending": 1, "outer_planes_before_relaxing": "Si, Pt₂ at 1.0 Å, Si at 2.0 Å, Si at 2.8 Å", "on_the_relaxed_bare_face": "each element's outermost atom lies at a depth of 0.0 Å for Si and 0.8 Å for Pt", "bare_work_function_eV": 5.19}, "film": {"formula": "LiPb", "space_group": "R-3m", "lattice_lengths_A": [4.973, 4.973, 6.115], "face": "(10-11)", "cells_in_the_ending": 1, "outer_planes_before_relaxing": "Li, Pb at 1.8 Å", "on_the_relaxed_bare_face": "each element's outermost atom lies at a depth of 0.0 Å for Li and 1.5 Å for Pb", "note": "The lattice lengths are the unstrained crystal's, and the bare levels the strained film's.", "bare_work_function_eV": 2.85}, "fit": "5 cells of LiPb(10-11) on 3 of PtSi(100), with [1-10-1] along [010], in 64.2 Å² and 100 atoms; the film is strained by +2.4% and +1.1% in the plane and −1.8% along its normal", "values": {"work_of_separation_J_per_m2": 2.01, "shortest_distance_across_A": 2.5, "contact_potential_eV": -2.34}, "standard_errors": {}, "definitions": {"work_of_separation_J_per_m2": "The energy to part the interface into two relaxed slabs, with the film still strained.", "shortest_distance_across_A": "The shortest distance between an atom of the substrate and one of the film.", "contact_potential_eV": "The film's work function less the substrate's, on the bare faces that join."}, "search": ["the learned potential PET-MAD, with D3's dispersion, relaxed 32 placings of 2 pairs of endings, and has a work of separation of 2.09 J/m² for this one", "PtSi ends, before relaxing and in one cell of its face, in Si, Pt₂ at 1.0 Å, Si at 2.0 Å, Si at 2.8 Å", "LiPb ends, before relaxing and in one cell of its face, in Li, Pb at 1.8 Å"], "other_endings": ["in the same DFT with LiPb ending in Pb, Li at 1.8 Å, which ranks 0.34 J/m² behind: contact potential −1.12 eV and work of separation 1.68 J/m², with a bare work function of 4.07 eV for LiPb and Pb–Pt nearest across (its joined cell's furthest atom, of Pb, moved 1.17 Å)"], "bonding": "shortest distance across 2.50 Å (Li–Pt, the film's atom first); contacts within 1.17 times their covalent radii and 0.7 Å of both atoms' shortest: Li–Pt 15.6 per nm² at 2.50–2.96 Å, Li–Si 6.2 per nm² at 2.65–2.69 Å, Pb–Si 4.7 per nm² at 2.83–2.95 Å", "structure": {"cell_A": [[3.606, 0.0, 0.0], [0.0, 17.795, 0.0], [0.0, 0.0, 40.32]], "symbols": "Si Pt Pt Si Si Pt Pt Si Si Pt Pt Si Si Pt Pt Si Si Pt Pt Si Si Pt Pt Si Si Pt Pt Si Si Pt Pt Si Si Pt Pt Si Si Pt Pt Si Si Pt Pt Si Si Pt Pt Si Si Pt Pt Si Si Pt Pt Si Si Pt Pt Si Pb Li Pb Li Pb Li Pb Li Pb Li Pb Li Pb Li Pb Li Pb Li Pb Li Pb Li Pb Li Pb Li Pb Li Pb Li Pb Li Pb Li Pb Li Pb Li Pb Li", "substrate_atoms": 60, "positions_from_the_learned_potential_A": [[0.89, 0.51, 7.06], [2.7, 1.81, 7.88], [0.89, 4.21, 7.99], [2.7, 5.47, 8.83], [0.9, 2.47, 9.66], [2.7, 1.11, 10.72], [0.89, 4.75, 10.8], [2.7, 3.41, 11.68], [0.9, 0.49, 12.55], [2.7, 1.82, 13.51], [0.9, 4.11, 13.57], [2.7, 5.44, 14.54], [0.88, 2.5, 15.37], [2.67, 1.17, 16.27], [0.88, 4.82, 16.3], [2.7, 3.45, 17.32], [0.92, 0.46, 18.26], [2.72, 1.77, 19.07], [0.92, 4.07, 19.06], [2.72, 5.25, 20.05], [0.89, 6.44, 7.06], [2.7, 7.74, 7.88], [0.89, 10.14, 7.99], [2.7, 11.4, 8.83], [0.9, 8.4, 9.66], [2.7, 7.04, 10.72], [0.89, 10.69, 10.8], [2.7, 9.34, 11.68], [0.9, 6.42, 12.55], [2.7, 7.75, 13.51], [0.9, 10.04, 13.57], [2.7, 11.37, 14.54], [0.89, 8.44, 15.39], [2.68, 7.11, 16.3], [0.88, 10.73, 16.35], [2.7, 9.36, 17.43], [0.92, 6.37, 18.22], [2.72, 7.6, 19.16], [0.92, 10.04, 19.14], [2.72, 11.36, 20.1], [0.89, 12.37, 7.06], [2.7, 13.67, 7.88], [0.89, 16.08, 7.99], [2.7, 17.34, 8.83], [0.9, 14.33, 9.66], [2.7, 12.97, 10.72], [0.89, 16.62, 10.8], [2.7, 15.27, 11.68], [0.9, 12.35, 12.55], [2.7, 13.68, 13.51], [0.9, 15.98, 13.57], [2.7, 17.3, 14.54], [0.89, 14.38, 15.39], [2.68, 13.04, 16.27], [0.88, 16.68, 16.38], [2.69, 15.34, 17.41], [0.92, 12.31, 18.23], [2.72, 13.59, 19.07], [0.92, 16.0, 19.23], [2.72, 17.36, 20.08], [2.73, 11.46, 33.26], [0.93, 13.24, 31.55], [2.73, 11.46, 29.96], [0.92, 13.24, 28.23], [2.72, 11.46, 26.5], [0.92, 13.15, 24.86], [2.72, 11.6, 22.99], [0.92, 13.67, 21.05], [2.73, 7.9, 33.26], [0.93, 9.68, 31.55], [2.73, 7.9, 29.96], [0.92, 9.68, 28.23], [2.72, 7.91, 26.5], [0.92, 9.78, 24.79], [2.72, 7.96, 23.26], [0.92, 9.67, 21.6], [2.73, 4.34, 33.26], [0.93, 6.12, 31.55], [2.73, 4.34, 29.96], [0.92, 6.12, 28.23], [2.72, 4.35, 26.5], [0.92, 6.11, 24.8], [2.72, 4.62, 22.83], [0.91, 6.94, 21.1], [2.73, 0.78, 33.26], [0.93, 2.56, 31.55], [2.73, 0.78, 29.96], [0.92, 2.56, 28.23], [2.72, 0.79, 26.5], [0.92, 2.62, 24.53], [2.72, 0.77, 22.78], [0.92, 2.5, 21.09], [2.73, 15.02, 33.26], [0.93, 16.8, 31.55], [2.73, 15.02, 29.96], [0.92, 16.8, 28.23], [2.72, 15.02, 26.5], [0.92, 16.87, 24.79], [2.72, 14.86, 23.31], [0.92, 16.42, 21.79]], "relaxed_positions_A": [[0.89, 0.51, 7.06], [2.7, 1.81, 7.88], [0.89, 4.21, 7.99], [2.7, 5.47, 8.83], [0.9, 2.47, 9.66], [2.7, 1.11, 10.72], [0.89, 4.75, 10.8], [2.7, 3.41, 11.68], [0.9, 0.49, 12.55], [2.7, 1.82, 13.51], [0.9, 4.11, 13.57], [2.7, 5.44, 14.54], [0.89, 2.5, 15.36], [2.69, 1.18, 16.25], [0.9, 4.83, 16.29], [2.7, 3.46, 17.31], [0.91, 0.47, 18.22], [2.71, 1.76, 19.05], [0.91, 4.1, 19.08], [2.71, 5.29, 20.09], [0.89, 6.44, 7.06], [2.7, 7.74, 7.88], [0.89, 10.14, 7.99], [2.7, 11.4, 8.83], [0.9, 8.4, 9.66], [2.7, 7.04, 10.72], [0.89, 10.69, 10.8], [2.7, 9.34, 11.68], [0.9, 6.42, 12.55], [2.7, 7.75, 13.51], [0.9, 10.04, 13.57], [2.7, 11.37, 14.54], [0.89, 8.45, 15.38], [2.7, 7.12, 16.26], [0.9, 10.74, 16.34], [2.7, 9.38, 17.42], [0.91, 6.38, 18.19], [2.71, 7.61, 19.1], [0.91, 10.07, 19.17], [2.71, 11.38, 20.13], [0.89, 12.37, 7.06], [2.7, 13.67, 7.88], [0.89, 16.08, 7.99], [2.7, 17.34, 8.83], [0.9, 14.33, 9.66], [2.7, 12.97, 10.72], [0.89, 16.62, 10.8], [2.7, 15.27, 11.68], [0.9, 12.35, 12.55], [2.7, 13.68, 13.51], [0.9, 15.98, 13.57], [2.7, 17.3, 14.54], [0.89, 14.39, 15.39], [2.69, 13.05, 16.25], [0.89, 16.69, 16.37], [2.7, 15.35, 17.41], [0.91, 12.31, 18.2], [2.71, 13.59, 19.05], [0.91, 16.03, 19.26], [2.72, 17.39, 20.12], [2.72, 11.45, 33.27], [0.92, 13.23, 31.56], [2.73, 11.45, 29.97], [0.92, 13.23, 28.24], [2.72, 11.46, 26.51], [0.91, 13.13, 24.9], [2.72, 11.63, 23.01], [0.91, 13.68, 21.06], [2.72, 7.89, 33.27], [0.92, 9.67, 31.56], [2.73, 7.9, 29.97], [0.92, 9.68, 28.24], [2.72, 7.9, 26.51], [0.91, 9.8, 24.81], [2.72, 7.94, 23.29], [0.91, 9.73, 21.65], [2.72, 4.33, 33.27], [0.92, 6.11, 31.56], [2.73, 4.34, 29.97], [0.92, 6.12, 28.24], [2.72, 4.34, 26.51], [0.91, 6.09, 24.83], [2.72, 4.66, 22.84], [0.91, 7.03, 21.07], [2.72, 0.77, 33.27], [0.92, 2.56, 31.56], [2.73, 0.78, 29.97], [0.92, 2.56, 28.24], [2.72, 0.78, 26.51], [0.91, 2.63, 24.54], [2.72, 0.76, 22.83], [0.91, 2.52, 21.1], [2.72, 15.01, 33.27], [0.92, 16.79, 31.56], [2.73, 15.01, 29.97], [0.92, 16.79, 28.24], [2.72, 15.02, 26.51], [0.91, 16.86, 24.82], [2.72, 14.88, 23.34], [0.91, 16.45, 21.81]], "largest_force_eV_per_A": 0.02}, "run_times": ["structure search with the learned potential PET-MAD and D3 (100 atoms): 132 s on 16 vCPUs (Intel Xeon).", "r²SCAN+rVV10 relaxation of a slab in our DFT code, 5 runs (40 to 100 atoms): 23 to 292 s each on 16 vCPUs (AMD EPYC, Intel Xeon).", "r²SCAN+rVV10 single point of a slab in our DFT code, 5 runs (40 to 100 atoms): 33 to 184 s each on 16 vCPUs (AMD EPYC)."]}